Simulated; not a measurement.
{"formula": "ZnMn3Cr8S16", "space_group": "R3m", "property": "magnetocrystalline anisotropy and orbital moments", "method": {"name": "r²SCAN with spin–orbit coupling, in the projected form, by second variation, without the spins' canting", "program": "dft", "known_error": "On insulators with first-row d³ or high-spin d⁵ ions in our tests, it missed the measured anisotropy by up to 0.35 meV per magnetic atom. On eight of those in the DFT code, second variation missed by up to 0.13 meV, which was half of that crystal's measured value, and gave the wrong sign for one with a tiny anisotropy. r²SCAN has no unique form for spins that can tilt. On 60 random magnets with small cells, in the DFT code but with older PAW data and coarser k-meshes, the spin–orbit part in its multicollinear form, which we trust less, differed from the projected form's by a median of 21%, and had the other sign for 6."}, "notes": ["These values belong to the calculated collinear order, which may well not be the real one, and another order would have others.", "The anisotropy is for 0 K, and includes the dipolar energy. We haven't tested the orbital moments against measurements.", "The remaining notes are on the crystal's structure and ground state.", "r²SCAN can choose the wrong magnetic order, or give one to a crystal that really has none."], "caution": "Some of these results are doubtful; see the notes after them.", "values": {"anisotropy_constant_MJ_per_m3": -0.0042, "anisotropy_energy_meV_per_magnetic_atom": -0.0012, "easy_plane_at_right_angles_to": "c", "direction_is_clear_of_the_known_error": false, "spin_magnetisation_T": 0.43, "orbital_moments_μB": {"spins along c": {"Mn1": 0.006, "Mn2": 0.004, "Mn3": 0.007, "Cr1": -0.018, "Cr2": -0.017, "Cr3": -0.016, "Cr4": -0.017}, "spins along a": {"Mn1": 0.007, "Mn2": 0.004, "Mn3": 0.007, "Cr1": -0.016, "Cr2": -0.016, "Cr3": -0.017, "Cr4": -0.017}}}, "structure": {"cell": {"a": 7.123, "c": 34.903}, "sites": [["Zn", "3a", 0, 0, 0], ["Mn", "3a", 0, 0, 0.125], ["Mn", "3a", 0, 0, 0.4997], ["Mn", "3a", 0, 0, 0.6249], ["Cr", "3a", 0, 0, 0.3123], ["Cr", "3a", 0, 0, 0.8121], ["Cr", "9b", 0.167, 0.833, 0.8963], ["Cr", "9b", 0.1675, 0.8325, 0.3953], ["S", "3a", 0, 0, 0.1932], ["S", "3a", 0, 0, 0.4315], ["S", "3a", 0, 0, 0.6927], ["S", "3a", 0, 0, 0.9328], ["S", "9b", 0.1518, 0.8482, 0.2692], ["S", "9b", 0.1519, 0.8481, 0.7687], ["S", "9b", 0.1798, 0.8202, 0.0222], ["S", "9b", 0.1816, 0.8184, 0.5228]], "relaxed_in": "r²SCAN", "starting_structure": "a guess, made by putting other elements into another crystal's structure, and relaxing or resizing it with learned potentials"}, "ground_state": {"method": "r²SCAN", "program": "dft", "energy_above_hull_meV_per_atom": 1, "magnetic_order": "ferrimagnetic", "kind_of_order_is_decided_in_this_method": false}, "notes_on_the_results": {"notes": ["In the calculated order, spins are parallel out to 3.59 Å, and opposed in all of the Cr4–Mn3 pairs at 4.16 Å and in all of the Cr3–Mn3 pairs at 4.17 Å. An element's sites are numbered as they come in the structure. The real crystal's pattern can be another.", "Spin–orbit coupling is added to the collinear state by second variation. In r²SCAN the spin moments within atomic spheres are Mn1 −4.09, Mn2 4.14, Mn3 −4.08, Cr1 2.71, Cr2 2.78, Cr3 2.75, Cr4 2.73, S1 −0.07, S2 −0.05, S3 −0.06, S4 −0.06, S5 −0.06, S6 −0.07, S7 −0.06, S8 −0.05 μB. The magnetic atoms are taken to be those of Mn1, Mn2, Mn3, Cr1, Cr2, Cr3 and Cr4. Without spin–orbit coupling, and on a rough k-mesh, the gap is about 1.4 eV.", "The spins come out lying in the plane at right angles to c. Along c they cost 0.0012 meV per magnetic atom more, so K = −0.0042 MJ/m³, to within about 0.0001 from the k-points and their smearing. K is less than semilocal functionals usually miss by in an insulator, so which direction is easier isn't settled.", "In meV per magnetic atom, the energy along a less that along c is made of −0.0002 from spin–orbit coupling in second variation and −0.0010 from the dipolar fields between the atoms (without a sample's shape). Half the change in each element's spin–orbit energy is Zn +0.0000, Mn −0.0001, Cr −0.0001, S +0.0000. That splits what two elements cause together equally between them, and would add up to the first part if second order were exact.", "Orbital moments are means over a site's atoms, projected on orthogonalised (Löwdin) atomic orbitals, in second variation, and positive where parallel to the atom's spin.", "The anisotropy field 2|K|/M would be 0.0244 T, but no field, magnetic hardness or energy product is given as a value, since K's sign isn't settled.", "The dipolar part is summed over the spin density of the run without spin–orbit coupling. It leaves out each atom's field on itself, taking an atom to be all the points that lie nearest to it.", "In its projected form, r²SCAN sees the spin density only along the direction that is being tested, so a tilt of the spins away from that direction has no exchange field. Symmetry lets the spins cant when they lie along some of these directions. The projected form leaves out the energy of that canting, which can exceed the whole anisotropy, and reverse its sign. Second variation in the multicollinear form, which includes canting but can also give an ion a false anisotropy, above all one of spin ½, would make the whole energy along a less that along c −0.0012 meV per magnetic atom, in place of −0.0012.", "The finest k-mesh has 200 points, with a smearing of 0.05 eV. The directions are compared by their free energies at that smearing. The PAW data and the cutoff, of 528 eV, are the defaults of the DFT code.", "The remaining notes are on the crystal's structure and ground state.", "The magnetic order is undecided, since the lowest states are too close to rank with confidence.", "The gap depends on the order: in r²SCAN and on the same k-points, another state, with opposed spins and no net moment, has a gap that is 0.24 eV wider.", "Without a U, the gap in r²SCAN of a compound with moments on an open d shell can be several times too narrow."]}, "run_times": {"this_property": ["r²SCAN single point (28 atoms, 25 k-points, spin-polarised): 32 s on 8 vCPUs (Intel Xeon).", "NumPy and SciPy, dipolar sum over the spin density: 32 s on 8 vCPUs (Intel Xeon).", "r²SCAN single point with force-theorem magnetic anisotropy, continued from the converged state, 3 runs (28 atoms, 25 k-points, spin-polarised): from 1.7 min to 6.1 min (200-point k-mesh for the non-self-consistent bands) on 8 vCPUs (Intel Xeon), summing to 13 min.", "Together these used 1.8 vCPU-hours."]}}